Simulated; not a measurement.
{"formula": "Al2TiO5", "space_group": "Cmc2_1", "property": "surface energy and band edges", "of": {"face": "(1 0 0)", "termination": "Al2TiO5, with Al2TiO5 at 1.81 Å beneath it as cut"}, "method": {"name": "r²SCAN on a slab, with HSE06 for the band edges that are marked so", "program": "dft", "known_error": "In our tests on ten faces, ionisation energies were on average 0.4 eV off in HSE06 and 0.8 in r²SCAN, and up to 1.1 and 1.7 too low (MgO), and seven faces' affinities 0.3 and 0.4 eV off on average, and up to 0.9 and 1.2; the surface energy is untested."}, "notes": ["The band edges are the crystal's own, and leave out the face's states in the gap.", "The cut breaks 8.9 Al–O (1.88 to 1.91 Å) and 4.4 Ti–O (1.90 Å) bonds per nm², for the two new faces together.", "The slab is bare and stoichiometric. A learned potential (PET-OMat) chose its cut and starting positions, from which r²SCAN relaxed it, with its middle held. A reconstruction may have been missed.", "The remaining notes are on the crystal's structure and ground state.", "In a wide-gap oxide of Ti, V, Nb, Ta, Mo or W, the gap in r²SCAN is typically 0 to 15% below the measured edge of absorption, by our tests."], "caution": "Some of these results are doubtful; see the notes after them.", "values": {"surface_energy_J_per_m2": 1.17, "ionisation_energy_eV": 7.13, "electron_affinity_eV": 3.4, "ionisation_energy_hse06_eV": 7.87, "electron_affinity_hse06_eV": 2.84, "gap_at_face_eV": 3.31, "filled_surface_states_above_valence_top_eV": 0.42, "tensile_surface_stress_averaged_over_directions_N_per_m": 2.7, "outer_atoms_move_out_from_slab_middle_A": {"O": {"least": -0.01, "greatest": 0.18}, "Al": -0.15, "Ti": -0.03}}, "structure": {"cell": {"a": 3.624, "b": 9.445, "c": 9.525}, "sites": [["Al", "4a", 0, 0.1422, 0], ["Al", "4a", 0, 0.1901, 0.3234], ["Ti", "4a", 0, 0.1263, 0.6311], ["O", "4a", 0, 0.0438, 0.449], ["O", "4a", 0, 0.0595, 0.1808], ["O", "4a", 0, 0.2465, 0.8238], ["O", "4a", 0, 0.307, 0.4955], ["O", "4a", 0, 0.3181, 0.1502]], "relaxed_in": "r²SCAN", "starting_structure": "a calculated one from the Alexandria database", "slab": {"atoms": 144, "thickness_A": 16.3, "surface_cell": {"a": 9.45, "b": 9.52, "gamma": 90.0}}}, "ground_state": {"method": "r²SCAN", "program": "dft", "energy_above_hull_meV_per_atom": 34, "magnetic_order": "none"}, "notes_on_the_results": {"notes": ["The surface stress isn't converged with thickness: a thinner slab gives 2.2 N/m.", "The remaining notes are on the crystal's structure and ground state.", "Another structure of this formula, one from the Materials Project in space group Cmcm, lies 12 meV per atom below the crystal."]}, "run_times": {"this_property": ["The learned potential PET-OMat, first guess at the structure, which DFT may not use (16 atoms): 10 s on 4 vCPUs (AMD EPYC).", "The learned potential PET-OMat, screening and relaxations of candidate slabs, 4 runs: from 54 s (at most 128 atoms, 1 face) to 9.6 min (at most 128 atoms, 14 faces) on 16 vCPUs (AMD EPYC), summing to 15 min.", "r²SCAN relaxation in a fixed cell, 8 runs (cell with vacuum): from 14 s (48 atoms, 10 k-points, 6 steps) to 61 s (144 atoms, 4 k-points, 7 steps) on 16 vCPUs, summing to 5.1 min.", "r²SCAN single point, 10 runs (cell with vacuum): from 10 s (96 atoms, 4 k-points) to 97 s (144 atoms, 9 k-points) on 16 vCPUs, summing to 5.2 min.", "r²SCAN single point, 5 runs: from 12 s (16 atoms, 108 k-points) to 44 s (48 atoms, 8 k-points, cell with vacuum) on 4 vCPUs (Intel Xeon), summing to 2.4 min.", "r²SCAN single point with band energies, 4 runs (cell with vacuum): from 76 s (80 atoms, 18 k-points, bands at 21 k-points) to 2.5 min (144 atoms, 9 k-points, bands at 12 k-points) on 16 vCPUs (Intel Xeon), summing to 7.1 min.", "r²SCAN single point with band energies, 2 runs (16 atoms, bands at 1 k-point): 8 s (30 k-points) and 10 s (81 k-points) on 4 vCPUs (Intel Xeon).", "HSE06 single point with band energies (16 atoms, 30 k-points, bands at 6 k-points): 7 s on 16 vCPUs (AMD EPYC).", "HSE06 single point, 4 runs (cell with vacuum): from 42 s (48 atoms, 8 k-points) to 2.2 min (96 atoms, 4 k-points) on 16 vCPUs, summing to 5.2 min.", "Together these used 10 vCPU-hours.", "These runs were for 4 cuts of its faces together."]}}